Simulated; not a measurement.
{"material": "amorphous Si₃₁As₁₉Se₃₇Te₁₃", "nominal_atomic_percent": {"As": 19.0, "Se": 37.0, "Si": 31.0, "Te": 13.0}, "how_its_cells_were_made": "A learned potential (a NEP) cooled 6 melts of about 100 atoms (starting temperature 1200 K) at 0.7 K/ps, under 0.3 GPa, and another, PET-MAD, annealed them. VASP, in r²SCAN+rVV10 without spin, then relaxed each glass's atoms and volume at 0 K. The melts were cooled under a load, which was chosen to bring six trial glasses near their measured densities. So fast a quench leaves more disorder than a real glass has, and the composition may really crystallise or unmix.", "cell": "Number 3 of 6. One cell's values scatter about the glass's.", "atoms_in_the_cell": {"As": 18, "Se": 36, "Si": 30, "Te": 13}, "structure": {"method": "A learned potential's quench, last relaxed in r²SCAN+rVV10 by our DFT code.", "cubic_cell_side_angstrom": 14.41, "positions_angstrom": {"As": [[9.46, 4.21, 5.34], [13.52, 13.72, 8.39], [8.34, 10.57, 4.99], [6.51, 1.52, 0.91], [7.62, 8.7, 8.49], [13.09, 4.78, 10.52], [7.3, 7.34, 6.46], [10.56, 10.69, 10.81], [6.06, 11.68, 4.29], [7.19, 4.25, 4.27], [1.89, 1.41, 7.7], [9.17, 2.01, 6.39], [11.04, 12.99, 11.79], [5.06, 9.35, 3.95], [11.03, 3.74, 11.49], [1.21, 13.49, 6.99], [0.43, 1.01, 9.66], [7.21, 1.97, 3.29]], "Se": [[4.35, 7.94, 7.9], [8.87, 4.29, 0.68], [6.1, 4.34, 7.63], [3.07, 0.16, 14.05], [0.94, 6.09, 7.23], [9.63, 10.51, 0.02], [12.43, 8.76, 1.67], [5.51, 11.57, 7.8], [9.56, 13.34, 3.94], [3.13, 3.31, 1.34], [11.92, 5.35, 2.17], [10.99, 1.89, 2.85], [8.68, 7.51, 2.85], [0.78, 7.12, 3.58], [6.62, 11.96, 1.94], [6.4, 8.8, 0.08], [4.51, 8.87, 11.28], [1.21, 3.44, 4.57], [8.83, 12.51, 8.09], [2.51, 5.69, 10.22], [13.43, 13.48, 12.02], [11.15, 1.81, 10.02], [12.14, 3.08, 13.59], [3.41, 6.52, 13.62], [13.24, 9.92, 13.02], [6.16, 0.87, 8.39], [1.39, 2.99, 12.39], [12.26, 12.85, 1.29], [5.69, 5.49, 1.27], [13.51, 8.49, 9.55], [12.87, 3.26, 7.12], [4.61, 2.29, 11.5], [6.3, 5.77, 11.22], [6.65, 13.28, 11.18], [8.05, 2.46, 11.38], [9.24, 14.24, 0.21]], "Si": [[12.91, 7.15, 3.21], [14.04, 12.25, 10.19], [7.72, 5.46, 2.32], [5.2, 6.23, 6.6], [13.89, 4.22, 12.69], [12.89, 10.31, 10.77], [10.57, 14.19, 2.06], [1.79, 2.03, 14.4], [13.14, 2.69, 9.35], [3.55, 0.26, 3.31], [6.68, 3.78, 0.13], [6.29, 3.7, 12.2], [4.18, 6.62, 11.5], [7.29, 8.57, 4.37], [4.31, 8.65, 13.58], [10.64, 12.52, 14.1], [12.17, 6.84, 0.43], [10.97, 9.54, 12.86], [4.21, 1.26, 1.31], [2.32, 7.29, 8.6], [1.43, 1.44, 3.42], [5.37, 10.09, 1.67], [9.36, 1.16, 4.33], [6.77, 13.14, 8.87], [1.12, 9.31, 8.82], [0.19, 7.66, 5.72], [7.63, 10.75, 7.22], [6.36, 1.09, 10.65], [8.17, 5.18, 7.05], [0.24, 2.21, 6.22]], "Te": [[12.09, 7.53, 5.53], [9.53, 5.54, 9.17], [14.2, 14.39, 4.91], [2.93, 12.35, 3.7], [14.24, 1.52, 1.42], [1.98, 11.3, 10.15], [0.03, 6.39, 13.83], [10.16, 8.15, 8.66], [1.08, 9.96, 6.36], [5.32, 1.14, 4.91], [3.08, 10.32, 0.58], [10.31, 7.08, 13.11], [4.18, 5.93, 4.46]]}}, "density": {"method": "The volume that VASP's r²SCAN+rVV10 gave after the learned potential's quench.", "known_error": "It was about 4% under the measured density in 32 chalcogenide glasses and films.", "g_per_cm3": 3.71}, "thermal_conductivity": {"method": "Calculated by the harmonic theory of Allen and Feldman, in r²SCAN+rVV10 without spin, by our plane-wave PAW DFT code. That relaxed the cell's atoms again at its volume, to 0.003 eV/Å, and found its force constants by perturbation theory, at 300 eV and Γ. They were interpolated to 4×4×4 wavevectors, with the long-ranged forces of the Born charges. A mode's diffusivity sums its couplings to the others by the heat flux, and we gave that sum's delta function a Gaussian's standard deviation of 0.51 meV, which is four spacings of the lower half of the modes. The modes have Bose–Einstein statistics, and the structure is frozen at every temperature. Anharmonicity, the long free paths of sound waves, any electrons' heat and a film's interfaces are left out.", "known_error": "It usually reads low, and it failed its check on changes. For about 35 chalcogenide glasses and films at room temperature, it gave a median of about 0.75 of the measured value, and 0.6 to 1.15 for eight in ten. Most bulk selenides read about 0.7, as did Ge₂Sb₂Te₅, the best-measured film, while one laboratory's films and two Te-rich glasses mostly read high. It followed the changes among bulk Ge–Ga–Se glasses, but among like tellurides it did worse than assuming none. Other temperatures are unchecked, and many such glasses soften or crystallise below 600 K.", "at_300_k_w_per_m_k": 0.157, "along_x_y_and_z_at_300_k_w_per_m_k": [0.109, 0.156, 0.205], "by_temperature_w_per_m_k": {"100 K": 0.131, "150 K": 0.143, "200 K": 0.15, "250 K": 0.154, "300 K": 0.157, "400 K": 0.16, "500 K": 0.161, "600 K": 0.162}}, "dielectric_response": {"method": "Perturbation theory in r²SCAN+rVV10 by our DFT code, on one shifted k-point, with the ions' part from the harmonic modes at Γ. One soft mode can dominate that part in a cell.", "known_error": "These weren't checked against measurements, and defect levels in a quenched cell's gap can inflate them. In 99 chalcogenide cells the electronic constant was a median 6% above that of a method in VASP, and the static one 9%.", "electronic_dielectric_constant": 6.52, "static_dielectric_constant": 8.93, "mean_born_charges_e": {"As": -0.04, "Se": -1.3, "Si": 1.97, "Te": -0.88}}, "run_times": ["r²SCAN+rVV10 relaxation, perturbation theory with a field and Allen–Feldman sums in our DFT code (97 atoms): 827 s on 16 vCPUs (AMD EPYC)."]}